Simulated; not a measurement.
{"formula": "Bi2Pt2O7", "space_group": "Fd-3m", "property": "point defect", "of": {"defect": "Pt on Bi's site"}, "method": {"name": "r²SCAN supercell at one k-point, searched from several starting structures in PBEsol, relaxed in VASP, given its energies by single points in our DFT code, corrected for its size, and set against HSE06's band edges", "program": "VASP 6.6.1 for the supercells' structures, with our DFT code for their energies, our DFT code for the band edges and the permittivity, and pydefect 0.10.1 for the correction", "known_error": "This sort of defect wasn't checked systematically, but donors' levels deeper than 0.1 eV were 0.4 eV from measured ones on average, and anion vacancies' 0.6 eV; formation energies were 0.5 eV off for Schottky and Frenkel pairs, nearly all in halides, and a like calculation of neutral oxygen vacancies was 0.8 eV off. All those tests but the oxygen vacancies' had VASP's energies for the supercells, and not our DFT code's. The cells weren't relaxed again in our DFT code, which would usually change the energies only slightly."}, "notes": ["Where Pt has a partly filled d or f shell, its levels are less sure, since r²SCAN misplaces such a shell.", "Each charge's spin was chosen at a k-point that splits degenerate levels, and in PBEsol unless another came close there, so a higher one may be the true one. Only the nearest neighbours are listed, so longer bonds may be left out.", "The remaining notes are on the crystal's structure and ground state.", "The ground state's two gaps alone don't show whether spin–orbit coupling has inverted the bands.", "With spin–orbit coupling a gap in r²SCAN is usually too narrow, unless the bands are inverted, so it needn't be nearer the real one than the gap without."], "caution": "Some of these results are doubtful; see the notes after them.", "values": {"host_band_gap_eV": 2.09, "stable_charges": null, "transition_levels": [{"charges": "+1/-1", "above_valence_band_eV": null, "below_conduction_band_eV": null}], "formation_energy_with_fermi_level_at_valence_band_top_eV": {"+1": null, "-1": 2.35}, "formation_energy_with_fermi_level_in_mid_gap_eV": 1.3, "growth_for_these_energies": {"chemical_potentials_from_elements_at_0_K_eV": {"Pt": -0.06, "Bi": -1.58}, "in_equilibrium_with": ["the phases into which the crystal would decompose, in its place", "solid Bi₂O₃ from the Materials Project", "solid BiPt₂O₄ from our own calculations", "solid Bi₃Pt₃O₁₁ from the Materials Project"]}}, "structure": {"origin_choice": 2, "cell": {"a": 10.423}, "sites": [["Bi", "16c", 0, 0, 0], ["Pt", "16d", 0.5, 0.5, 0.5], ["O", "8a", 0.125, 0.125, 0.125], ["O", "48f", 0.4183, 0.125, 0.125]], "relaxed_in": "r²SCAN", "starting_structure": "a calculated one from the Materials Project"}, "ground_state": {"method": "r²SCAN", "program": "our DFT code", "energy_above_hull_meV_per_atom": 11, "magnetic_order": "none"}, "notes_on_the_results": {"notes": ["Charges from +3 to −1 were calculated, in a supercell of 88 atoms whose images lie 10.4 Å apart. There, at one mean-value k-point, away from Γ, VASP relaxed 16 defect structures with PBEsol, and then, with r²SCAN, the best at each charge that the defect held. A relaxation stops, often at its first step in the second functional, once it is predicted to gain under 4 meV more in the first or 8 meV in the second, and that gain is counted. One that runs out of steps may have up to 50 meV left. The size correction (after Kumagai and Oba) uses a static permittivity of 34.", "Aligned by the mean electrostatic potential, HSE06's valence-band top lies 0.71 eV below r²SCAN's, and its conduction-band bottom 0.39 eV above r²SCAN's, whose gap is 0.99 eV with the supercell's settings. These values leave out spin–orbit coupling, which narrows the ground state's gap by 0.25 eV. Unless it is said below, a deep level stays put while those edges move, so its depth changes by that edge's shift.", "The formation energies and levels are from single points in our DFT code with r²SCAN, at the same k-point, on the structures that VASP relaxed: the perfect cell's and the defect's at charges of +1, 0 and −1. The elements' energies are our DFT code's too, as the chemical potentials are. The structures, the spins and the orbitals that decide which states count are VASP's. So are r²SCAN's own gap and band edges above.", "At a charge of +1, it has 5 O at 1.89 to 2.10 Å, where Bi had 8 O at 2.26 to 2.54 Å (of which 3 O are now 3.18 to 3.48 Å away), and lies 0.9 Å off the site. At a charge of −1, it has 8 O at 1.98 to 2.56 Å, where Bi had 8 O at 2.26 to 2.54 Å.", "By these energies the crystal can't form from O₂ at 1000 K and 1 bar (−1.10 eV for O), so, of the growths that its competing phases allow, the one that needs the least of that gas is taken, whether or not it is the best. These energies put the crystal 11 meV per atom above its competing phases of other formulas, which is within the functional's error, so it is taken as level with them, which narrows the chemical potentials' range or fixes them.", "This method gives each carrier all of its band edge's move from r²SCAN to HSE06, or none of it, though a carrier may really take a part. Carriers that several atoms near the defect share are given none, which may leave the calculated state too low at a charge of +1. Carriers in a wide orbital are given all of it, which raises the calculated state by 0.7 eV at a charge of 0, and may be too much. So the energy at a charge of +1 or 0 turns on that, and isn't settled. That leaves the list of stable charges and the level (+1/−1) unsettled.", "These numbers aren't settled, and are only for information. The charges that came out stable are +1 and −1. With the Fermi level at the valence-band top, the formation energy came out at 0.85 eV at a charge of +1 and 2.26 eV at 0. Counted from the valence-band top, the runs put the level (+1/−1) at 0.75 eV.", "The remaining notes are on the crystal's structure and ground state.", "In our tests on compounds of Rh, Ir, Pd, Pt or Au with oxygen or a halogen, so narrow a gap in r²SCAN was typically 45 to 65% narrower than HSE06's, which may itself be too wide."]}, "run_times": {"this_property": ["Our DFT code, HSE06 single point (22 atoms, 4×4×4 k-mesh): 23 s on 16 vCPUs (AMD EPYC).", "Our DFT code, r²SCAN single point with band energies (22 atoms, 4×4×4 k-mesh, bands at 4 k-points): 14 s on 4 vCPUs (Intel Xeon).", "Our DFT code, r²SCAN DFPT Γ-point phonons, permittivity and Born charges with their ground state (22 atoms, 5×5×5 k-mesh, further k-points of its own for the field's response): 86 s on 16 vCPUs (AMD EPYC).", "Our DFT code, r²SCAN DFPT Γ-point phonons with their ground state (22 atoms, 7×7×7 k-mesh): 2.9 min on 16 vCPUs (AMD EPYC).", "pydefect, finite-size charge corrections, 15 runs: 1 to 3 s each on 4 vCPUs (AMD EPYC), summing to 29 s.", "Our DFT code, r²SCAN single point, 4 runs (88 atoms, 1 k-point): from 21 s to 98 s (spin-polarised) on 4 vCPUs (Intel Xeon), summing to 3.4 min.", "Its runs, timed or not, include those on the perfect crystal, and any on an element, but not those behind its hull of competing phases."]}}